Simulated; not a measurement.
{"formula": "SrMoO3", "space_group": "Pm-3m", "property": "surface energy and work function", "of": {"face": "(1 1 1)", "terminations": ["half a plane of Mo, with SrO3 at 1.15 Å beneath it as cut", "half a plane of Mo, with SrO3 at 1.15 Å beneath it as cut"]}, "method": {"name": "r²SCAN on a slab", "program": "dft", "known_error": "In our r²SCAN tests on four faces of Fe and Ni, work functions were 0.25 to 1.0 eV too low, and Fe's mean surface energy matched measurement; other magnets' are untested."}, "notes": ["The slab was started in the crystal's magnetic order, and no other was tried at the face.", "The surface stress is rough: in our test on one face of a metal, it went from 0.8 to 1.9 N/m with the mesh and the thickness.", "The moments are sizes, for each element's outermost atoms, however deep those lie. Each is within a sphere whose radius is about 0.4 of its atom's shortest bond, so a change in that bond at the face changes the value by that alone.", "The cut leaves half of one plane on each side, and a face that ends in a whole plane can have very different values.", "The cut breaks 21.8 Sr–O (2.81 to 2.83 Å) and 10.9 Mo–O (1.97 to 2.00 Å) bonds per nm², for the two new faces together.", "The slab's two sides end in the same planes, but their atoms may lie differently, so its energy and stress are their means, and any pair of numbers has one for each.", "In r²SCAN+U (U = 2.7 eV on Mo) the crystal is a metal. Here it's relaxed and cut without the U, since our slabs can't be started from the orbitals that it fills with one. The slab's d or f electrons may still have settled in other orbitals than the crystal's, which isn't checked directly.", "The slab's atoms weren't shaken in DFT, so any distortion that orders the orbitals at the face may have been missed. In our tests with a U on six faces whose ions have a choice of orbitals, shaking lowered two surface energies, by 12 and 23%.", "The slab is bare and stoichiometric. A learned potential (PET-OMat) chose its cut and starting positions, from which r²SCAN relaxed it, with its middle held. A reconstruction may have been missed, and no other thickness was tried.", "The remaining notes are on the crystal's structure and ground state.", "Without a U, r²SCAN can turn an insulating oxide or halide with moments into a metal.", "r²SCAN can give a metal moments that are too large, or that the real one lacks, and can choose the wrong order."], "caution": "Some of these results are doubtful; see the notes after them.", "values": {"mean_surface_energy_J_per_m2": 1.81, "work_function_eV": [3.28, 2.84], "mean_tensile_surface_stress_averaged_over_directions_N_per_m": -0.3, "outer_atoms_move_out_from_slab_middle_A": [{"Mo": -0.1}, {"Mo": -0.25}], "moment_within_spheres_of_topmost_atoms_μB": [{"Mo": 1.27}, {"Mo": 1.01}], "their_moment_within_spheres_in_the_crystal_μB": [{"Mo": 0.78}, {"Mo": 0.78}]}, "structure": {"cell": {"a": 3.986}, "sites": [["Sr", "1a", 0, 0, 0], ["Mo", "1b", 0.5, 0.5, 0.5], ["O", "3c", 0, 0.5, 0.5]], "relaxed_in": "r²SCAN", "starting_structure": "a calculated one from the Materials Project", "slab": {"atoms": 50, "thickness_A": 11.5, "surface_cell": {"a": 5.67, "b": 9.71, "gamma": 90.0}}}, "ground_state": {"method": "r²SCAN", "program": "dft", "energy_above_hull_meV_per_atom": 0, "magnetic_order": "antiferromagnetic"}, "notes_on_the_results": {"notes": ["Relaxed in the learned potential, the crystal itself gains a little by distorting, which may have lowered this surface energy by up to 0.18 J/m².", "Another cut of this face gives 1.79 J/m², as the mean of its two sides.", "The remaining notes are on the crystal's structure and ground state.", "In its magnetic order, a distortion strains the crystal by up to 1.0%, which is averaged out in the structure that is given."]}, "run_times": {"this_property": ["The learned potential PET-OMat, first guess at the structure, which DFT may not use (10 atoms): 7 s on 4 vCPUs (Intel Xeon).", "The learned potential PET-OMat, screening and relaxations of candidate slabs, 4 runs (at most 96 atoms): from 41 s (1 face) to 4.5 min (7 faces) on 16 vCPUs, summing to 8.1 min.", "r²SCAN relaxation in a fixed cell, 6 runs (spin-polarised, cell with vacuum): from 20 min (50 atoms, 30 k-points, 11 steps) to 71 min (50 atoms, 28 k-points, 28 steps) on 16 vCPUs (AMD EPYC), summing to 4.2 h.", "r²SCAN relaxation in a fixed cell (50 atoms, 30 k-points, spin-polarised, cell with vacuum, 13 steps): 50 min on 32 vCPUs (AMD EPYC).", "r²SCAN single point, 9 runs (spin-polarised): from 71 s (10 atoms, 1,820 k-points) to 14 min (60 atoms, 49 k-points, cell with vacuum) on 16 vCPUs, summing to 70 min.", "r²SCAN single point (50 atoms, 60 k-points, spin-polarised, cell with vacuum): 23 min on 32 vCPUs (AMD EPYC).", "r²SCAN relaxation in a fixed cell, with its SCF unconverged (50 atoms, 30 k-points, spin-polarised, cell with vacuum, 4 steps): 19 min on 16 vCPUs (AMD EPYC).", "Together these used 132 vCPU-hours.", "These runs were for 7 cuts of its faces together."]}}